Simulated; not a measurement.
{"film": "amorphous In–Ga–Zn oxide (In:Ga:Zn = 2:3:1)", "defect": "one added H", "method": "Plane-wave PAW DFT in VASP 6.6.1, with the potentials In_d, Ga_d_GW, Zn, O and H, at 450 eV, in a periodic amorphous cell of about 72 metal atoms, made self-consistent at the one k-point (¼, ¼, ¼). Each run begins with a rough one in PBEsol, which in a charged cell gives a BRMIX warning, as it starts from neutral atoms. Every run is a single point at a structure that r²SCAN relaxed in our DFT code, in a cell that a learned potential had quenched. A defect's structure is a minimum from a search about one site. It needn't be the lowest there, nor its charge the stable one. The cell has one defect for about 100 O, and a uniform background cancels any charge. Its O are matched to the perfect film's by the least movement, which also names any vacant site, and a distance from the defect is from the nearest of that site and its H. r²SCAN and LAK are meta-GGAs, and HSE06 is a screened hybrid. A quadrupole coupling, as NMR sees it, is C_Q = eQV_zz/h, where V_zz is the largest principal value in size of the electric field gradient at the nucleus, with the atoms at rest and no spin. η is that tensor's asymmetry, from 0 to 1, and near 1 the sign of C_Q means little. Q is 2.85783 for ²H, −25.58 for ¹⁷O, 772 for ¹¹⁵In, 107 for ⁷¹Ga and 122 for ⁶⁷Zn, in mb (Pyykkö, Mol. Phys. 116, 1328, 2018), the last good to 8%. The cores are frozen, so their polarisation is left out. The atoms described are any H, any hydroxyl's O, the nearest metal to any H on metal and, where electrons are trapped, the nearby metal or pair of metals whose spheres gain most s electrons in r²SCAN. Beside an H, those must also match the metals that hold the electrons in our DFT code. If that leaves no O or no metal, the most changed one is added, which is that within 4 Å whose 1s level the defect moves most, up or down. In, Ga and Zn count as bonded to O within 2.65, 2.35 and 2.5 Å, and to H within 2.45, 2.2 and 2.25, and H to O within 1.3.", "film's_making": "The film is modelled by 8 cubic, periodic and stoichiometric cells of 174 atoms, with no surface and no hydrogen of their own. A learned potential cooled each from a melt, at 10 K/ps from 1,900 to 700 K, at no pressure. r²SCAN relaxed the cells to zero pressure, though a cube keeps a shear stress of about 1 GPa, and aged them: it put a vacancy (neutral, and +2) or a proton at each O, or a hydride beside each metal atom, relaxed, undid that and relaxed again, and kept any form that was over 0.04 eV lower with no O–O or metal–metal bond. A wider search can still find lower ones. A sputtered or ALD film isn't made so, and its structure may differ.", "known_errors": "Against PySCF's r²SCAN with all electrons in 11 small molecules, the gradients at In, Ga and Zn were on average 10 to 12% too small with the usual potentials, and 2 to 4% with semicore ones, which free the next s and p shells. With either they were about 4% too small at O, and 3% too large at H. In four cells of amorphous InGaZnO₄, semicore potentials raised In's by 10%, Ga's by 9% and Zn's by 4%. No value here is corrected for that. In five defects' cells with the usual potentials, a cutoff of 600 eV or four k-points moved an element's in r²SCAN by under 1% on average. No larger cell was tried, and no second code has repeated a film.", "lab_check": "Against seven measured couplings of Zn, Ga and O in crystalline oxides and hydroxides, r²SCAN's median miss was 20%, which misses our bar of 15%, LAK's 20% and HSE06's 18%. r²SCAN's were 20 to 26% too small at three Ga, 43% at the one Zn, and up to 17% too large at three O. With semicore potentials, which we tried afterwards, its median miss was 18%. We found none at In or H, or in a film.", "series": "Quadrupole couplings: added H atoms in amorphous In–Ga–Zn oxide (In:Ga:Zn = 2:3:1)", "cell": {"name": "cell 2, site 117", "atoms_with_no_defect": "In24 Ga36 Zn12 O102", "side_Å": 12.98, "film's_density_g/cm³": 5.81}, "charge": "−1", "hydrogen_is": "a hydroxyl", "atoms_within_4_Å_of_the_defect_or_described_below,_by_their_numbers_in_this_cell,_xyz_in_Å": "H 174: 0.00 0.00 0.00; O 98: -0.07 -0.30 0.94; O 79: -0.43 0.53 -1.47; O 117: -0.22 -2.39 -0.80; Ga 46: 1.40 -0.65 2.02; Ga 57: -1.15 2.14 -0.88; Ga 45: -0.99 -2.28 0.85; O 83: 2.48 1.14 -0.30; O 138: -1.94 1.96 0.76; In 7: -1.40 -1.12 -2.23; In 20: 1.51 0.93 -2.28; O 77: 0.52 2.94 -0.92; In 16: -0.32 1.93 2.46; Ga 59: 1.75 2.62 0.66; O 130: 0.58 -2.44 2.08; O 102: 1.75 -1.16 -2.72; O 104: -2.00 -1.60 2.39; O 85: -2.88 -1.82 -0.80; O 129: 0.65 0.04 3.58; O 152: 3.12 -1.10 1.97", "about_this_form": ["In r²SCAN this form's highest filled level lies over the conduction edge or within 0.3 eV of it, so in a larger cell the band may take its electrons.", "Its H is bonded as at charge +1, and metals nearby trap the two further electrons. Except in Ga-rich films with no In, such forms nearly always lie over their site's form at +1 in HSE06, even with the Fermi level at the conduction edge."], "nuclei": [{"nucleus": "²H of atom 174", "is": "a hydroxyl's H", "neighbours_(and_how_many_O_each_metal_has)": "nearest O at 0.990 and 1.62 Å; its O has Ga at 1.86 Å (4 O), Ga at 2.18 Å (5 O)", "C_Q_MHz": {"r²SCAN": 0.212, "LAK": 0.21, "HSE06": 0.213}, "η": {"r²SCAN": 0.05, "LAK": 0.05, "HSE06": 0.05}}, {"nucleus": "¹⁷O of atom 98", "is": "a hydroxyl's O", "neighbours_(and_how_many_O_each_metal_has)": "Ga at 1.86 Å (4 O), Ga at 2.18 Å (5 O); H at 0.990 Å", "from_the_defect_Å": 0.99, "in_the_perfect_film": "Ga at 1.82 Å (4 O), Ga at 1.98 Å (5 O), In at 2.10 Å (5 O)", "moved_from_there_Å": 1.64, "in_the_perfect_film_in_r²SCAN": {"C_Q_MHz": 4.96, "η": 0.81}, "C_Q_MHz": {"r²SCAN": 5.0, "LAK": 5.04, "HSE06": 5.14}, "η": {"r²SCAN": 0.83, "LAK": 0.84, "HSE06": 0.83}}, {"nucleus": "¹¹⁵In of atom 16", "is": "a metal with a share of the trapped electrons", "neighbours": "O at 2.19, 2.21, 2.35 and 2.39 Å; nearest metal Ga at 2.83 Å", "from_the_defect_Å": 3.14, "in_the_perfect_film": "O at 2.07, 2.08, 2.10, 2.21 and 2.28 Å; nearest metal Ga at 3.01 Å", "moved_from_there_Å": 0.32, "s_electrons_gained_in_r²SCAN": 0.14, "in_the_perfect_film_in_r²SCAN": {"C_Q_MHz": 235, "η": 0.51}, "C_Q_MHz": {"r²SCAN": 283, "LAK": -290, "HSE06": 302}, "η": {"r²SCAN": 0.96, "LAK": 0.98, "HSE06": 0.99}}, {"nucleus": "⁷¹Ga of atom 59", "is": "a metal with a share of the trapped electrons", "neighbours": "O at 1.91, 1.98, 1.98 and 2.03 Å; nearest metal In at 2.83 Å", "from_the_defect_Å": 3.22, "in_the_perfect_film": "O at 1.85, 1.89, 1.90, 1.98 and 1.99 Å; nearest metal Ga at 3.24 Å", "moved_from_there_Å": 0.3, "s_electrons_gained_in_r²SCAN": 0.08, "in_the_perfect_film_in_r²SCAN": {"C_Q_MHz": -6.7, "η": 0.56}, "C_Q_MHz": {"r²SCAN": 13.7, "LAK": 14.5, "HSE06": 14.2}, "η": {"r²SCAN": 0.74, "LAK": 0.81, "HSE06": 0.75}}], "other_atoms_within_4_Å": {"columns": "the atom (and its neighbours), its distance from the defect in Å, C_Q in MHz in the perfect film in r²SCAN, the same here in r²SCAN, LAK and HSE06, and η here in r²SCAN", "rows": ["O 79 (In2Ga) 1.62 5.56 3.71 3.49 3.90 0.34", "O 117 (InGa2) 2.53 4.70 4.76 4.50 4.86 0.70", "Ga 46 (4 O) 2.54 -26.3 -29.7 -29.8 -31.1 0.89", "Ga 57 (4 O) 2.58 10.3 13.2 13.1 13.8 0.98", "Ga 45 (5 O) 2.63 -22.7 25.6 25.9 26.6 1.00", "O 83 (InGa2) 2.75 5.99 5.07 4.74 5.25 0.19", "O 138 (InGa2) 2.86 4.89 4.70 4.20 4.93 0.42", "In 7 (6 O) 2.87 219 -151 -151 -158 0.96", "In 20 (6 O, was 5 O) 2.89 -124 123 121 129 0.64", "O 77 (InGa3, was Ga3) 3.13 4.91 2.95 2.76 3.11 0.40", "O 130 (InGa3) 3.26 2.14 2.66 2.56 2.74 0.78", "O 102 (InGaZn) 3.43 4.72 4.95 4.71 5.06 0.52", "O 104 (In2Ga2) 3.50 -2.88 -2.66 -2.54 -2.70 0.61", "O 85 (InGaZn, was InGa2Zn) 3.50 3.01 2.72 2.59 2.78 0.51", "O 129 (In2GaZn) 3.63 -3.02 -3.86 -3.67 -3.97 0.87", "O 152 (InGaZn, was InGa2Zn) 3.85 -3.66 -5.07 -4.83 -5.25 0.91"]}, "run_times": ["r²SCAN ground state, with core levels and field gradients, in VASP, 2 runs (174 to 175 atoms): 697 to 810 s each on 16 vCPUs (AMD EPYC).", "LAK ground state, with core levels and field gradients, in VASP (175 atoms): 791 s on 16 vCPUs (Intel Xeon).", "HSE06 ground state, with core levels and field gradients, in VASP (175 atoms): 2,672 s on 16 vCPUs (AMD EPYC)."]}